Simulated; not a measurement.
{"formula": "VPd2Pt3", "space_group": "P2_1/m", "property": "Bader charges", "method": {"name": "r²SCAN, with Bader's analysis of the density", "program": "our DFT code", "known_error": "In our tests on over 100 crystals, our DFT code's and VASP's mean charges of an element differed by 0.01 e in the median, and by about 0.3 e at most, in perchlorates, where our DFT code's match a calculation with all the electrons."}, "notes": ["Sites are numbered by element in the order of the structure's list, and are given only where an element's atoms differ by 0.05 e or more.", "A Bader charge is not an oxidation state: in a salt it's usually smaller, and in an alloy it also counts how the atoms share the space.", "Our own script averages the atoms' charges, and gives any maximum of the density on a bond between two like atoms of a non-metal or metalloid to those atoms.", "The values leave out spin–orbit coupling.", "The remaining notes are on the crystal's structure and ground state.", "r²SCAN can give a metal moments that are too large, or that the real one lacks, and can choose the wrong order."], "caution": "Some of these results are doubtful; see the notes after them.", "structure": {"cell": {"a": 5.533, "b": 3.877, "c": 8.257, "beta": 90.35}, "sites": [["V", "2e", 0.1267, 0.25, 0.2545], ["Pd", "2e", 0.1217, 0.25, 0.9191], ["Pd", "2e", 0.6282, 0.25, 0.587], ["Pt", "2e", 0.119, 0.25, 0.5852], ["Pt", "2e", 0.6327, 0.25, 0.2482], ["Pt", "2e", 0.6322, 0.25, 0.9089]], "relaxed_in": "r²SCAN", "starting_structure": "a calculated one from the Alexandria database"}, "values": {"mean_charges_e": null}, "ground_state": {"method": "r²SCAN", "program": "our DFT code", "energy_above_hull_meV_per_atom": 14, "magnetic_order": "antiferromagnetic"}, "notes_on_the_results": {"notes": ["A run for this analysis departs from the ground state's: a moment differs by 1.31 μB. So one of the two isn't converged, or they are in different states. For that reason its figures, which follow, don't count as the crystal's values.", "Bader charges, in e, as each element's mean: V +1.42, Pd −0.11 and Pt −0.40.", "Where an element's atoms differ, their charges by site are: Pd1 −0.15, Pd2 −0.07, Pt1 −0.47, Pt2 −0.34 and Pt3 −0.39.", "The atoms' regions have mean volumes, in Å³, of: V 9.4, Pd 14.5 and Pt 16.8."]}, "run_times": {"this_property": ["Our DFT code, r²SCAN single point with Bader charges, 2 runs (24 atoms, 240 k-points, spin-polarised): 5.2 to 9.4 min each on 16 vCPUs (AMD EPYC)."]}}